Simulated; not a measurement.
{"film": "amorphous Ga₂O₃", "defect": "one added H", "method": "Plane-wave PAW DFT in VASP 6.6.1, with the potentials In_d, Ga_d_GW, Zn, O and H, at 450 eV, in a periodic amorphous cell of about 72 metal atoms, made self-consistent at the one k-point (¼, ¼, ¼). Each run begins with a rough one in PBEsol, which in a charged cell gives a BRMIX warning, as it starts from neutral atoms. Every run is a single point at a structure that r²SCAN relaxed in our DFT code, in a cell that a learned potential had quenched. A defect's structure is a minimum from a search about one site. It needn't be the lowest there, nor its charge the stable one. The cell has one defect for about 100 O, and a uniform background cancels any charge. Its O are matched to the perfect film's by the least movement, which also names any vacant site, and a distance from the defect is from the nearest of that site and its H. r²SCAN and LAK are meta-GGAs, and HSE06 is a screened hybrid. A quadrupole coupling, as NMR sees it, is C_Q = eQV_zz/h, where V_zz is the largest principal value in size of the electric field gradient at the nucleus, with the atoms at rest and no spin. η is that tensor's asymmetry, from 0 to 1, and near 1 the sign of C_Q means little. Q is 2.85783 for ²H, −25.58 for ¹⁷O, 772 for ¹¹⁵In, 107 for ⁷¹Ga and 122 for ⁶⁷Zn, in mb (Pyykkö, Mol. Phys. 116, 1328, 2018), the last good to 8%. The cores are frozen, so their polarisation is left out. The atoms described are any H, any hydroxyl's O, the nearest metal to any H on metal and, where electrons are trapped, the nearby metal or pair of metals whose spheres gain most s electrons in r²SCAN. Beside an H, those must also match the metals that hold the electrons in our DFT code. If that leaves no O or no metal, the most changed one is added, which is that within 4 Å whose 1s level the defect moves most, up or down. In, Ga and Zn count as bonded to O within 2.65, 2.35 and 2.5 Å, and to H within 2.45, 2.2 and 2.25, and H to O within 1.3.", "film's_making": "The film is modelled by 8 cubic, periodic and stoichiometric cells of 180 atoms, with no surface and no hydrogen of their own. A learned potential cooled each from a melt, at 10 K/ps from 1,900 to 700 K, at no pressure. r²SCAN relaxed the cells to zero pressure, though a cube keeps a shear stress of about 1 GPa, and aged them: it put a vacancy (neutral, and +2) or a proton at each O, or a hydride beside each metal atom, relaxed, undid that and relaxed again, and kept any form that was over 0.04 eV lower with no O–O or metal–metal bond. A wider search can still find lower ones. A sputtered or ALD film isn't made so, and its structure may differ.", "known_errors": "Against PySCF's r²SCAN with all electrons in 11 small molecules, the gradients at In, Ga and Zn were on average 10 to 12% too small with the usual potentials, and 2 to 4% with semicore ones, which free the next s and p shells. With either they were about 4% too small at O, and 3% too large at H. In four cells of amorphous InGaZnO₄, semicore potentials raised In's by 10%, Ga's by 9% and Zn's by 4%. No value here is corrected for that. In five defects' cells with the usual potentials, a cutoff of 600 eV or four k-points moved an element's in r²SCAN by under 1% on average. No larger cell was tried, and no second code has repeated a film.", "lab_check": "Against seven measured couplings of Zn, Ga and O in crystalline oxides and hydroxides, r²SCAN's median miss was 20%, which misses our bar of 15%, LAK's 20% and HSE06's 18%. r²SCAN's were 20 to 26% too small at three Ga, 43% at the one Zn, and up to 17% too large at three O. With semicore potentials, which we tried afterwards, its median miss was 18%. We found none at In or H, or in a film.", "series": "Quadrupole couplings: added H atoms in amorphous Ga₂O₃", "cell": {"name": "cell 4, site 168", "atoms_with_no_defect": "Ga72 O108", "side_Å": 12.82, "film's_density_g/cm³": 5.26}, "charge": "−1", "hydrogen_is": "H on metal", "atoms_within_4_Å_of_the_defect_or_described_below,_by_their_numbers_in_this_cell,_xyz_in_Å": "H 180: 0.00 0.00 0.00; Ga 36: 0.99 0.70 0.92; O 169: -1.13 -0.88 -1.89; O 141: -0.97 2.04 -1.24; O 168: 0.57 -2.09 1.44; O 115: 1.69 -1.59 -1.30; O 94: 1.36 2.31 0.02; O 73: -2.23 0.93 1.44; O 113: 0.42 1.08 2.61; O 101: 2.60 -0.23 1.23; Ga 69: 0.62 -1.00 -2.66; Ga 25: -1.61 2.38 0.45; O 173: -2.30 -1.75 0.47; Ga 50: 1.02 2.12 -1.81; Ga 20: -1.91 0.78 -2.21; Ga 37: 1.19 -3.00 -0.12; Ga 33: -1.15 -2.22 2.05; O 122: 0.98 0.76 -3.05; Ga 7: -3.33 -0.20 0.43; Ga 27: -1.78 -2.57 -1.43; Ga 42: -1.37 0.71 3.09; Ga 11: 3.39 -1.11 -0.29; O 108: -3.44 0.63 -1.25; Ga 68: 2.12 -1.51 2.66; O 146: -0.11 -3.46 -1.45; O 99: -0.65 3.45 1.71; O 90: -1.71 -1.06 3.40", "about_this_form": ["This form came from a search for H on metal, which usually isn't the lowest at this charge: in r²SCAN a hydroxyl beside a metal–metal bond is often lower.", "The film doesn't go back once this defect is undone, so its changes include a lasting rearrangement."], "nuclei": [{"nucleus": "²H of atom 180", "is": "an H on metal", "neighbours_(and_how_many_O_each_metal_has)": "Ga at 1.52 Å (3 O); nearest O at 2.38 and 2.58 Å", "C_Q_MHz": {"r²SCAN": 0.082, "LAK": 0.085, "HSE06": 0.082}, "η": {"r²SCAN": 0.02, "LAK": 0.02, "HSE06": 0.02}}, {"nucleus": "¹⁷O of atom 101", "is": "the most changed O within 4 Å", "neighbours_(and_how_many_O_each_metal_has)": "Ga at 1.88 Å (3 O), Ga at 1.93 Å (5 O), Ga at 1.98 Å (5 O), Ga at 2.27 Å (5 O)", "from_the_defect_Å": 2.89, "in_the_perfect_film": "Ga at 1.85 Å (4 O), Ga at 1.87 Å (5 O), Ga at 1.90 Å (5 O)", "moved_from_there_Å": 0.25, "in_the_perfect_film_in_r²SCAN": {"C_Q_MHz": 6.04, "η": 0.23}, "C_Q_MHz": {"r²SCAN": 3.25, "LAK": 3.1, "HSE06": 3.35}, "η": {"r²SCAN": 0.38, "LAK": 0.42, "HSE06": 0.34}}, {"nucleus": "⁷¹Ga of atom 36", "is": "the nearest metal to an H on metal", "neighbours": "O at 1.83, 1.88 and 1.88 Å; H at 1.52 Å; nearest metal Ga at 3.03 Å", "from_the_defect_Å": 1.52, "in_the_perfect_film": "O at 1.85, 1.87, 1.88, 1.91 and 2.24 Å; nearest metal Ga at 2.93 Å", "moved_from_there_Å": 1.51, "in_the_perfect_film_in_r²SCAN": {"C_Q_MHz": 14.5, "η": 0.51}, "C_Q_MHz": {"r²SCAN": -28.9, "LAK": -29.0, "HSE06": -29.6}, "η": {"r²SCAN": 0.08, "LAK": 0.09, "HSE06": 0.1}}], "other_atoms_within_4_Å": {"columns": "the atom (and its neighbours), its distance from the defect in Å, C_Q in MHz in the perfect film in r²SCAN, the same here in r²SCAN, LAK and HSE06, and η here in r²SCAN", "rows": ["O 169 (Ga3) 2.38 5.86 6.45 6.15 6.59 0.42", "O 141 (Ga3) 2.58 5.44 5.51 5.21 5.67 0.78", "O 168 (Ga3) 2.60 6.29 6.53 6.26 6.64 0.21", "O 115 (Ga3) 2.66 5.65 -5.17 -4.95 -5.32 0.76", "O 94 (Ga3) 2.68 5.48 5.68 5.38 5.80 0.28", "O 73 (Ga3) 2.81 6.16 6.05 5.71 6.21 0.15", "O 113 (Ga3) 2.86 -5.31 3.75 3.60 3.85 0.55", "Ga 69 (4 O, was 5 O) 2.91 -24.3 -23.5 -23.7 -24.5 0.86", "Ga 25 (4 O) 2.91 -17.9 -17.1 -17.2 -17.7 0.62", "O 173 (Ga4) 2.92 2.83 3.13 3.04 3.17 0.85", "Ga 50 (5 O) 2.97 -10.5 17.3 17.7 17.9 0.66", "Ga 20 (4 O) 3.02 -6.5 8.7 8.6 8.9 0.94", "Ga 37 (5 O) 3.23 16.3 15.8 15.9 16.2 0.54", "Ga 33 (4 O) 3.24 25.8 25.7 26.0 26.6 0.35", "O 122 (Ga3) 3.30 5.25 5.05 4.75 5.23 0.52", "Ga 7 (4 O) 3.37 -18.8 -21.6 -21.7 -22.4 0.21", "Ga 27 (5 O) 3.44 -20.8 -23.8 -24.1 -24.7 0.22", "Ga 42 (4 O) 3.45 -20.0 -20.5 -20.6 -21.5 0.39", "Ga 11 (5 O, was 4 O) 3.58 13.4 17.6 17.7 18.1 0.97", "O 108 (Ga3) 3.72 4.80 4.76 4.40 4.97 0.45", "Ga 68 (5 O) 3.72 -19.3 13.0 13.0 13.4 0.49", "O 146 (Ga3) 3.75 6.26 5.80 5.49 5.95 0.30", "O 99 (Ga4) 3.90 -1.84 -2.50 -2.42 -2.56 0.83", "O 90 (Ga3) 3.95 6.21 6.36 5.98 6.54 0.22"]}, "run_times": ["r²SCAN ground state, with core levels and field gradients, in VASP, 2 runs (180 to 181 atoms): 483 to 525 s each on 16 vCPUs (Intel Xeon).", "LAK ground state, with core levels and field gradients, in VASP (181 atoms): 943 s on 16 vCPUs (AMD EPYC).", "HSE06 ground state, with core levels and field gradients, in VASP (181 atoms): 3,827 s on 16 vCPUs (AMD EPYC)."]}